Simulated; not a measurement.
{"material": "amorphous Al₀.₉Sc₀.₁O₁.₅ on GaN", "family": "amorphous insulators on GaN and silicon carbide", "design": {"channel": "GaN", "host": "Al", "guest": "Sc", "share": 0.1, "nitrogen": 0}, "what": "one cell of amorphous Al₀.₉Sc₀.₁O₁.₅", "formula": "Al45Sc5O75", "method": "Quenched from the melt with the learned potential PET-MAD, which also gave the vibrations, and relaxed with its cell in r²SCAN (our DFT code). The gap with vibrations is from one snapshot, so its difference from the gap at rest is noisy. A gap is at Γ. It passes over one filled level for every 20 anions, and up to as many empty ones that are spread over fewer than ten atoms. Our DFT code is version 0.2.0, and VASP is version 6.6.1, in our patched build r10. PET-MAD gives forces in two ways, as the gradient of its energy and by a quicker direct prediction, which needn't agree with it. This cell was quenched with the gradient, and the glasses in the method's own check against measurements with the direct forces. The optical permittivity is from r²SCAN in VASP.", "check_against_measurements": {"summary": "Barriers for holes were compared with 18 photoemission values from three groups, mostly of simple oxides on GaN. A change of insulator within one group's values was 0.63 eV off, against 1.03 eV for predicting no change, but among the metal oxides alone it was hardly better than predicting no change. Barriers for electrons failed the same check (1.6 eV off, no better than no change), and oxynitrides, the interface's own dipole and the other properties are unchecked.", "properties": {"barrier for holes": {"bar": "missed, with an error in a change of 0.63 eV, where 0.5 was allowed and predicting no change gives 1.03", "least_change_taken_as_resolved": "0.65 eV"}}, "failed": {"barrier for electrons": "an error in a change of 1.63 eV, against a bar of 0.50 and 1.60 for predicting no change"}}, "known_limit": "Against 12 measured cases on GaN and SiC, ten of this method's conduction edges were within about 0.8 eV, as often high as low. MgO's was about 3 eV too low, and that of an oxide of Al and Ti 1.5 eV too high. So a change in the barrier for electrons between insulators was no better than predicting none.", "caveats": ["By our own rule, a cell is partly crystallised if its cations' strongest Bragg peak is over half a perfect crystal's. Glassy ones have 0.15 to 0.4 of it, and some lie between.", "The hybrid's gaps of these glasses can miss those of real films by about 2 eV either way. Silica's is 9.9 eV against a measured 8.9 (Afanas'ev and Stesmans, 2000), and MgO's barriers on GaN are 2.3 eV for holes and 0.1 for electrons, against a measured 1.2 and 2.8 (Supardan and colleagues, 2019)."], "quench_ps": 14.1, "partly_crystallised": false, "density_g_cm3": 3.1, "optical_permittivity_zz": 2.889, "gap_ev": {"r2scan": 4.354, "hse06": 5.458, "dielectric_dependent_pbe0": 7.172, "dielectric_dependent_pbe0_with_vibrations": 6.878}, "cations": {"Al": {"anions_around": 4.533, "median_bond_angstrom": 1.804}, "Sc": {"anions_around": 6.0, "median_bond_angstrom": 2.132}}, "largest_force_left_ev_angstrom": 0.041, "structure_from_learned_potential": {"lattice_angstrom": [[11.23, 0.0, 0.0], [0.0, 11.23, 0.0], [0.0, 0.0, 11.23]], "sites_fractional": [["O", 0.3243, 0.0632, 0.3833], ["O", 0.1405, 0.6905, 0.7947], ["O", 0.3299, 0.5489, 0.7583], ["O", 0.5154, 0.3975, 0.8055], ["Al", 0.2805, 0.2243, 0.6492], ["O", 0.9791, 0.7008, 0.9922], ["Al", 0.4157, 0.1854, 0.4237], ["O", 0.6662, 0.6245, 0.7179], ["Al", 0.4777, 0.3469, 0.0448], ["O", 0.2924, 0.3875, 0.6061], ["O", 0.8643, 0.7603, 0.6578], ["O", 0.7272, 0.7939, 0.8861], ["Al", 0.484, 0.0722, 0.9226], ["O", 0.0097, 0.8966, 0.7968], ["Al", 0.6814, 0.1664, 0.0119], ["O", 0.4236, 0.1842, 0.5858], ["Al", 0.7458, 0.55, 0.3327], ["Al", 0.3112, 0.6865, 0.8434], ["Al", 0.0643, 0.9199, 0.1539], ["Al", 0.2753, 0.7995, 0.5109], ["Al", 0.3336, 0.95, 0.7345], ["Sc", 0.322, 0.9157, 0.2803], ["Al", 0.7515, 0.2669, 0.7925], ["Al", 0.5748, 0.5769, 0.1723], ["O", 0.8928, 0.3918, 0.5239], ["Al", 0.6576, 0.0732, 0.4027], ["Al", 0.963, 0.8819, 0.6379], ["O", 0.7349, 0.5809, 0.1651], ["Al", 0.8248, 0.7436, 0.4839], ["O", 0.0692, 0.1237, 0.8942], ["O", 0.4635, 0.031, 0.7727], ["Al", 0.536, 0.8724, 0.4768], ["O", 0.6061, 0.4233, 0.1054], ["O", 0.1266, 0.2198, 0.2781], ["Sc", 0.8908, 0.6835, 0.1655], ["O", 0.6545, 0.1578, 0.7541], ["Al", 0.1098, 0.6706, 0.6409], ["Al", 0.2175, 0.3676, 0.4693], ["O", 0.5794, 0.0163, 0.5341], ["O", 0.3545, 0.4153, 0.9809], ["O", 0.9044, 0.4903, 0.0621], ["O", 0.2207, 0.0701, 0.73], ["Al", 0.2259, 0.1643, 0.9028], ["Al", 0.5462, 0.1057, 0.659], ["O", 0.794, 0.0302, 0.3097], ["O", 0.0696, 0.0098, 0.3991], ["O", 0.1067, 0.8263, 0.5834], ["O", 0.4194, 0.7782, 0.4068], ["O", 0.1037, 0.4498, 0.9246], ["O", 0.7471, 0.3058, 0.952], ["O", 0.4465, 0.3306, 0.1986], ["Al", 0.1086, 0.152, 0.141], ["Al", 0.4431, 0.6176, 0.3853], ["O", 0.9107, 0.2632, 0.7981], ["O", 0.1997, 0.2386, 0.039], ["O", 0.01, 0.8071, 0.2425], ["O", 0.7089, 0.2004, 0.1647], ["O", 0.406, 0.5778, 0.2068], ["O", 0.5552, 0.1852, 0.3527], ["Sc", 0.9146, 0.0709, 0.4638], ["O", 0.0952, 0.4329, 0.4034], ["Al", 0.3314, 0.4276, 0.2659], ["Al", 0.273, 0.9142, 0.0064], ["Al", 0.3808, 0.6876, 0.0913], ["O", 0.2045, 0.8244, 0.3724], ["Al", 0.7363, 0.8841, 0.2642], ["O", 0.175, 0.2146, 0.527], ["O", 0.357, 0.8415, 0.1198], ["Al", 0.5962, 0.6988, 0.9225], ["O", 0.3701, 0.8888, 0.5967], ["O", 0.2003, 0.008, 0.1702], ["O", 0.7806, 0.859, 0.1156], ["O", 0.6984, 0.3869, 0.342], ["O", 0.286, 0.8577, 0.8523], ["O", 0.8987, 0.8904, 0.4827], ["O", 0.3311, 0.0565, 0.9629], ["Sc", 0.9227, 0.424, 0.6984], ["O", 0.9037, 0.2409, 0.3271], ["Al", 0.8032, 0.3071, 0.4311], ["Al", 0.1749, 0.125, 0.3926], ["Al", 0.3645, 0.4121, 0.8218], ["Al", 0.6031, 0.2992, 0.2471], ["O", 0.1943, 0.4359, 0.1809], ["O", 0.9791, 0.0474, 0.1552], ["O", 0.7875, 0.7469, 0.3217], ["Al", 0.3471, 0.5364, 0.5997], ["Al", 0.2034, 0.4003, 0.0298], ["O", 0.5255, 0.2113, 0.9859], ["Al", 0.8626, 0.148, 0.2041], ["O", 0.1195, 0.8823, 0.0114], ["O", 0.4682, 0.7166, 0.8452], ["Al", 0.9877, 0.5493, 0.943], ["O", 0.6773, 0.5552, 0.9263], ["O", 0.9638, 0.2472, 0.0947], ["O", 0.9825, 0.6869, 0.4535], ["Al", 0.0446, 0.8332, 0.4033], ["Al", 0.0634, 0.0423, 0.761], ["O", 0.7556, 0.1698, 0.4909], ["Al", 0.6362, 0.4866, 0.7886], ["O", 0.97, 0.045, 0.6371], ["O", 0.8957, 0.5671, 0.8143], ["Al", 0.9776, 0.5244, 0.4616], ["O", 0.7635, 0.5889, 0.4906], ["O", 0.2525, 0.6584, 0.5723], ["Sc", 0.0221, 0.379, 0.2472], ["O", 0.2727, 0.6546, 0.9915], ["Al", 0.7507, 0.4632, 0.0378], ["O", 0.4887, 0.5828, 0.5447], ["O", 0.5874, 0.5935, 0.3291], ["O", 0.6529, 0.7833, 0.527], ["Al", 0.6327, 0.635, 0.5669], ["O", 0.5972, 0.9302, 0.3329], ["O", 0.9063, 0.5185, 0.3093], ["Al", 0.0713, 0.7885, 0.8965], ["Al", 0.746, 0.9274, 0.9797], ["O", 0.8175, 0.0804, 0.966], ["O", 0.3246, 0.3016, 0.3757], ["O", 0.0384, 0.5352, 0.616], ["Al", 0.9328, 0.1992, 0.9441], ["O", 0.6103, 0.009, 0.9895], ["O", 0.2903, 0.27, 0.8034], ["O", 0.5398, 0.6908, 0.07], ["O", 0.3256, 0.5145, 0.4052], ["O", 0.7407, 0.3995, 0.7148], ["Al", 0.7995, 0.6895, 0.7801]]}, "structure_after_r2scan": {"lattice_angstrom": [[11.249, 0.004, -0.028], [0.004, 11.05, 0.035], [-0.028, 0.035, 11.371]], "sites_fractional": [["O", 0.3249, 0.0605, 0.3835], ["O", 0.1403, 0.6903, 0.7971], ["O", 0.3294, 0.5514, 0.7661], ["O", 0.5152, 0.3978, 0.7969], ["Al", 0.2817, 0.2282, 0.6483], ["O", 0.9776, 0.7033, 0.9884], ["Al", 0.4183, 0.1824, 0.4255], ["O", 0.6662, 0.6251, 0.7168], ["Al", 0.4768, 0.3436, 0.0485], ["O", 0.2985, 0.3926, 0.6048], ["O", 0.863, 0.7617, 0.6562], ["O", 0.7273, 0.7935, 0.8859], ["Al", 0.4835, 0.0707, 0.9222], ["O", 0.0086, 0.8997, 0.7948], ["Al", 0.6818, 0.1646, 0.0126], ["O", 0.4237, 0.1828, 0.5859], ["Al", 0.7464, 0.5562, 0.3321], ["Al", 0.3098, 0.6895, 0.85], ["Al", 0.0628, 0.919, 0.1535], ["Al", 0.2667, 0.8029, 0.5175], ["Al", 0.3255, 0.9515, 0.7423], ["Sc", 0.3186, 0.9116, 0.2834], ["Al", 0.7512, 0.2606, 0.7902], ["Al", 0.574, 0.5775, 0.1736], ["O", 0.8948, 0.3888, 0.5235], ["Al", 0.6606, 0.0725, 0.4015], ["Al", 0.9639, 0.8831, 0.6368], ["O", 0.7333, 0.5812, 0.1657], ["Al", 0.8259, 0.7425, 0.4842], ["O", 0.067, 0.1256, 0.8977], ["O", 0.4598, 0.03, 0.7745], ["Al", 0.5445, 0.8694, 0.4659], ["O", 0.6056, 0.4213, 0.1055], ["O", 0.1281, 0.22, 0.2761], ["Sc", 0.8904, 0.6813, 0.1601], ["O", 0.6561, 0.1496, 0.7491], ["Al", 0.113, 0.6671, 0.6461], ["Al", 0.2284, 0.3798, 0.4662], ["O", 0.5763, 0.0137, 0.5299], ["O", 0.3567, 0.4133, 0.9812], ["O", 0.9, 0.4951, 0.0591], ["O", 0.2159, 0.0748, 0.7361], ["Al", 0.2235, 0.1671, 0.9013], ["Al", 0.5434, 0.0988, 0.6583], ["O", 0.7968, 0.0298, 0.3079], ["O", 0.073, 0.0112, 0.3986], ["O", 0.1047, 0.8225, 0.5848], ["O", 0.4201, 0.7815, 0.4101], ["O", 0.1004, 0.4496, 0.926], ["O", 0.7488, 0.3035, 0.949], ["O", 0.4469, 0.3253, 0.1986], ["Al", 0.109, 0.1543, 0.1395], ["Al", 0.4425, 0.6175, 0.3887], ["O", 0.9105, 0.2587, 0.7976], ["O", 0.1994, 0.2407, 0.0378], ["O", 0.009, 0.8051, 0.2422], ["O", 0.7098, 0.1999, 0.1635], ["O", 0.4086, 0.5731, 0.202], ["O", 0.5563, 0.184, 0.3526], ["Sc", 0.919, 0.0741, 0.4622], ["O", 0.0982, 0.4345, 0.4034], ["Al", 0.3331, 0.4259, 0.2617], ["Al", 0.2686, 0.9205, 0.0156], ["Al", 0.3815, 0.6861, 0.0904], ["O", 0.2022, 0.8188, 0.3759], ["Al", 0.7405, 0.8823, 0.2621], ["O", 0.1788, 0.2191, 0.5265], ["O", 0.3547, 0.84, 0.1229], ["Al", 0.5948, 0.6996, 0.9231], ["O", 0.3535, 0.8915, 0.6066], ["O", 0.2015, 0.0068, 0.167], ["O", 0.7822, 0.8552, 0.1152], ["O", 0.6976, 0.388, 0.34], ["O", 0.2799, 0.8594, 0.8618], ["O", 0.8999, 0.8916, 0.4812], ["O", 0.3311, 0.06, 0.9635], ["Sc", 0.9217, 0.4219, 0.6964], ["O", 0.9048, 0.2431, 0.3261], ["Al", 0.8038, 0.3093, 0.4282], ["Al", 0.1782, 0.1299, 0.394], ["Al", 0.3674, 0.4117, 0.8255], ["Al", 0.6041, 0.2977, 0.2467], ["O", 0.1955, 0.4377, 0.1788], ["O", 0.9799, 0.0487, 0.1566], ["O", 0.788, 0.7423, 0.3217], ["Al", 0.3537, 0.5412, 0.6137], ["Al", 0.204, 0.4053, 0.029], ["O", 0.5274, 0.2114, 0.9835], ["Al", 0.864, 0.1495, 0.2044], ["O", 0.116, 0.8832, 0.0132], ["O", 0.4664, 0.7216, 0.8478], ["Al", 0.9846, 0.5503, 0.9405], ["O", 0.6744, 0.5537, 0.925], ["O", 0.9632, 0.2509, 0.0949], ["O", 0.9802, 0.6856, 0.4522], ["Al", 0.0427, 0.8314, 0.4012], ["Al", 0.0573, 0.0499, 0.762], ["O", 0.7577, 0.1689, 0.4873], ["Al", 0.6383, 0.4849, 0.7878], ["O", 0.9705, 0.0483, 0.6343], ["O", 0.8936, 0.5664, 0.8122], ["Al", 0.9793, 0.5224, 0.4618], ["O", 0.7637, 0.5853, 0.4909], ["O", 0.2536, 0.6554, 0.5743], ["Sc", 0.0256, 0.3801, 0.2497], ["O", 0.2729, 0.6482, 0.994], ["Al", 0.7477, 0.4629, 0.0372], ["O", 0.4892, 0.5821, 0.545], ["O", 0.5855, 0.5971, 0.329], ["O", 0.6577, 0.7813, 0.524], ["Al", 0.635, 0.6318, 0.5669], ["O", 0.6028, 0.9284, 0.3291], ["O", 0.9059, 0.5164, 0.3095], ["Al", 0.0722, 0.7925, 0.8953], ["Al", 0.747, 0.9254, 0.9802], ["O", 0.8179, 0.0783, 0.9678], ["O", 0.3265, 0.299, 0.3745], ["O", 0.0389, 0.5333, 0.6161], ["Al", 0.9307, 0.2014, 0.9469], ["O", 0.6103, 0.0062, 0.989], ["O", 0.2883, 0.2738, 0.8015], ["O", 0.5404, 0.6917, 0.069], ["O", 0.3244, 0.5143, 0.3971], ["O", 0.7407, 0.3962, 0.7137], ["Al", 0.7988, 0.6919, 0.7783]]}, "run_times": ["r²SCAN and HSE06 on the channel's crystal in our DFT code (4 atoms): 11 s on 16 vCPUs (Intel Xeon).", "melt and quench of the insulator on the channel with PET-MAD, 10 runs (302 atoms): 1,386 to 2,720 s each on 16 vCPUs (AMD EPYC).", "r²SCAN relaxation of the stack in our DFT code, 10 runs (392 atoms): 270 to 1,560 s each on 16 vCPUs (AMD EPYC, Intel Xeon).", "melt, quench and vibrations of the glass with PET-MAD, on its energy's gradient, 6 runs (125 atoms): 2,994 to 4,761 s each on 4 vCPUs (AMD EPYC, Intel Xeon).", "r²SCAN relaxation of the glass in our DFT code, 6 runs (125 atoms): 98 to 219 s each on 16 vCPUs (AMD EPYC).", "levels of the glass in our DFT code, once with HSE06 and twice with dielectric-dependent PBE0, 6 runs (125 atoms): 138 to 210 s each on 16 vCPUs (AMD EPYC)."]}